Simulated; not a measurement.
{"formula": "PtAg2Au2", "space_group": "P-1", "property": "plasma frequency and Fermi velocity", "method": {"name": "r²SCAN", "program": "The DFT code and BoltzTraP2 26.3.1", "known_error": "In our tests on 28 metals, its plasma frequencies missed the measured ones by 13% in the median and were mostly too high, most of all in the magnets Fe and FeSn, at 1.7 and 2.6 times the measured."}, "notes": ["BoltzTraP2 interpolated the bands from 5084 irreducible k-points. The sums over the Fermi surface are at 300 K, without spin–orbit coupling. The plasma frequency is Drude's, unscreened. All electrons are taken to have one mean free path λ, which isn't calculated. Correlations that make electrons heavier are left out."], "structure": {"cell": {"a": 5, "b": 5.534, "c": 6.851, "alpha": 105.25, "beta": 110.86, "gamma": 91.19}, "sites": [["Pt", "2i", 0.0104, 0.443, 0.1874], ["Ag", "2i", 0.387, 0.3481, 0.6014], ["Ag", "2i", 0.4141, 0.2484, 0.9979], ["Au", "2i", 0.183, 0.9489, 0.2023], ["Au", "2i", 0.2053, 0.8302, 0.5921]], "relaxed_in": "r²SCAN", "starting_structure": "a calculated one from the Alexandria database"}, "values": {"plasma_frequency_eV": 5.8, "rms_fermi_velocity_1e5_m_per_s": 8.86, "resistivity_times_mean_free_path_1e-16_ohm_m2": 13.6, "lowest_plasma_frequency_eV": 5.03, "highest_plasma_frequency_eV": 6.38, "resistivity_times_mean_free_path_along_best_axis_1e-16_ohm_m2": 11.5, "resistivity_times_mean_free_path_along_worst_axis_1e-16_ohm_m2": 16.6}, "ground_state": {"method": "r²SCAN", "program": "dft", "energy_above_hull_meV_per_atom": 35, "magnetic_order": "none"}, "notes_on_the_results": {"notes": ["The plasma frequency is 6.38 eV at 18° from [111], 5.89 at 11° from a and 5.03 at 15° from [1−11], with a root mean square of 5.80. On their own k-mesh, these sums have 0.28 states per eV and atom at the Fermi level.", "The resistivity times λ is 11.5 × 10⁻¹⁶ Ω m² at 19° from [111], 13.6 at 11° from a and 16.6 at 12° from [1−11], with a harmonic mean of 13.6."]}, "run_times": {"this_property": ["r²SCAN single point with band energies, 13 runs (10 atoms, 288 k-points): from 14 s (bands at 235 k-points) to 58 s (bands at 848 k-points) on 16 vCPUs, summing to 6.3 min.", "BoltzTraP2, band interpolation and Boltzmann transport, 3 runs (10 atoms, 5 bands): from 12 s (681 irreducible k-points) to 23 s (1,838 irreducible k-points) on 4 vCPUs (Intel Xeon), summing to 48 s.", "BoltzTraP2, band interpolation and Boltzmann transport (10 atoms, 5 bands, 5,084 irreducible k-points): 95 s on 32 vCPUs (AMD EPYC).", "Together these used 2.6 vCPU-hours."]}}